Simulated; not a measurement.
{"property": "adsorption energy", "adsorbate": "pyrrole", "adsorbate_name": "pyrrole", "adsorbate_formula": "C4H5N", "surface": "bare α-Al₂O₃(0001)", "series": ["Adsorption of aromatic rings on bare α-Al₂O₃(0001), changing the ring", "Adsorption of pyrrole on bare oxides, changing the oxide", "Adsorption of pyrrole on α-Al₂O₃(0001), changing how the surface is ended"], "definition": "The energy of the slab with one adsorbate, less those of the relaxed clean slab and the free adsorbate, so that a negative one means binding. It has no zero-point, thermal or spin–orbit term.", "method": "Plane-wave PAW DFT, with a dipole correction and Gaussian smearing of 0.01 eV, extrapolated to none. r²SCAN+rVV10 relaxed the slabs at a cutoff of 570 eV with the Γ point. rev-vdW-DF2, RPBE-D3, HSE06-D3 and ωB97M-V are self-consistent single points on those structures, at 510 eV (570 for ωB97M-V). D3 is the dftd3 library's, with zero damping for RPBE and Becke–Johnson damping for HSE06. The free adsorbate is in a box, at Γ, relaxed from a conformer that the learned potential OrbMol chose. The DFT code's cutoffs are the middle of a smooth edge, and its single points have its search for lower electronic states. The slab's runs have no spin, and that with the adsorbate was tested for a magnetic state.", "slab": "The slab was cut from the bulk crystal, with 4 Al–O₃–Al layers, of which the lowest is held. Its back is bare and relaxed. Its cell has 56 Al and 84 O, and one adsorbate on one side, which is 0.73 per nm².", "search": "The learned potential PET-MAD with D3 and another learned potential proposed poses from 240 starts and 64 further moves. DFT took a few steps in 10 trials, and went on to relax 4. The search was for the whole molecule, and didn't look for its reactions, whose products may lie much lower. Starts were put in contact, so a barrier may lie between the gas and a structure here.", "known_errors": "Against 25 measured energies of small molecules on bare MgO, TiO₂ and ZnO, r²SCAN+rVV10 passed our check. It missed them by 0.12 eV on average (20% of their mean), always binding too strongly, and changes between like cases by 0.08 eV (23%). The other methods' errors in the energies were 9% in rev-vdW-DF2, 17% in RPBE-D3, 24% in HSE06-D3 and 19% in ωB97M-V. In 76 adsorptions of molecules on silicon and, less often, its oxide and nitride, mostly weak ones, the mean differences from our values corrected to CCSD(T) were 8% (0.05 eV) for r²SCAN+rVV10, 10% for rev-vdW-DF2, 12% for ωB97M-V, 15% for RPBE-D3 and 17% for HSE06-D3. In 70 random cases, two searches that were at least as thorough as this one differed by over 0.05 eV in five (by up to 1.2 eV, or about 50%), and in a sixth only one of them found a minimum with the molecule whole. So a lower structure is missed in a few per cent or more. In 25 cases, 1.3 to 2 times the area moved the energy by 0.02 eV on average (1%), and 0.19 at most. In 27 cases on nine crystalline faces, a slab half as thick again moved it by 0.01 eV on average (1%) and 0.08 at most, but on rutile TiO₂(110) the thickness moved it by up to 0.3 eV (12%).", "adsorption_energy_eV": {"r²SCAN+rVV10": -1.39, "rev-vdW-DF2": -1.22, "RPBE-D3": -1.24, "HSE06-D3": -1.5, "ωB97M-V": -1.42}, "agreement": "The 5 functionals agree on the sign. They span 0.28 eV, or 20% of r²SCAN+rVV10's value.", "log10_of_the_desorption_rate_per_s": {"about": "Only an estimate, which takes the binding energy for the barrier. Its prefactor of 1e16 per second is assumed, and could be off by two or three powers of ten. Each 0.1 eV of error in the energy is about another, and r²SCAN+rVV10 mostly binds too strongly, so the true rate is probably higher, and may lie outside the range. A reaction may come first.", "150 °C": {"r²SCAN+rVV10": -1, "range_over_the_functionals": [-2, 1]}, "300 °C": {"r²SCAN+rVV10": 4, "range_over_the_functionals": [3, 5]}}, "in_r²SCAN+rVV10": {"geometry": {"about": "A bond here is a distance within 0.4 Å of the sum of two covalent radii, or 0.3 Å with H.", "binding": "1 of its C is bonded to 1 Al of the surface.", "bonds_to_the_surface": {"adsorbate C (which had bonds to 2 C and 1 H) to surface Al (which had bonds to 3 O)": {"ang": [2.23], "bond_index_ICOBI": [0.26]}}, "height_of_its_lowest_C_over_the_outermost_Al_and_O_ang": 2.54, "its_most_changed_bonds_free_and_adsorbed_ang": {"C–C": [[1.374, 1.398], [1.418, 1.436], [1.375, 1.367]], "C–N": [[1.369, 1.35], [1.369, 1.372]], "N–H": [[1.003, 1.014]]}, "angles_free_and_adsorbed_deg": {"at its bonded C": [[107.4, 125.6, 126.9], [106.6, 125.2, 127.0]]}, "largest_move_in_the_slab_but_for_H_ang": {"Al": 0.36}, "shortest_distance_to_its_periodic_images_ang": 8.27}, "parts_of_the_energy_eV": {"straining_the_slab": 0.53, "straining_the_adsorbate": 0.11, "joining_the_two_in_those_shapes": -2.03}, "rVV10's_term_within_the_whole_eV": -0.35, "bader_charges_e": {"net_on_the_adsorbate's_atoms": 0.04, "at_its_closest_bonds_before_and_after": {"adsorbate C (which had bonds to 2 C and 1 H)": [-0.02, -0.32], "surface Al (which had bonds to 3 O)": [2.55, 2.55]}}, "dipole_of_the_free_adsorbate_debye": 1.89, "shift_of_the_vacuum_level_on_adsorption_eV": -0.2, "other_relaxed_structures": [{"binding": "Its N is bonded to 1 Al of the surface.", "closest_bonds": ["adsorbate N (which had bonds to 2 C and 1 H) to surface Al (which had bonds to 3 O), 2.04 Å"], "energy_from_the_same_zero_eV": -1.17}], "structure": {"about": "In Å, from the slab's nearest atom, with z along the outward normal.", "cell_ang": [[12.576, 0.0, 0.0], [-6.288, 10.891, 0.0], [0.0, 0.0, 28.0]], "adsorbate": ["C 0.01 -0.06 2.23", "C 1.24 0.65 2.42", "C 2.25 -0.26 2.32", "N 1.70 -1.50 2.12", "C 0.35 -1.41 2.07", "H -0.99 0.32 2.38", "H 1.35 1.72 2.56", "H 3.32 -0.12 2.30", "H 2.21 -2.27 1.70", "H -0.27 -2.26 1.85"], "nearest_atoms_of_the_slab": ["Al 0.00 0.00 0.00", "O 3.18 -2.62 -0.48", "O 0.62 -3.01 -0.49", "O 1.52 -0.58 -0.56", "O -1.27 -1.04 -0.52", "O 4.20 0.11 -0.51", "O 2.29 2.04 -0.49", "O -0.27 1.62 -0.51", "O -2.01 -3.69 -0.49", "Al -0.90 -2.56 -1.36", "Al 4.49 -1.56 -0.64", "Al 1.77 -2.06 -1.64", "O -2.92 0.96 -0.48", "Al 0.89 -4.68 -0.54", "O 2.47 -5.27 -0.49", "Al 2.66 0.52 -1.36", "Al 3.59 -4.15 -1.34"]}}, "orbital_levels_from_the_vacuum_eV": {"about": "A thin slab's edges differ from a thick crystal's, and may be those of either face. An empty level within 1.2 eV of the vacuum is left out.", "r²SCAN+rVV10": {"clean_slab_over_the_whole_zone": {"highest_filled": -6.63, "lowest_empty": -1.29}, "free_adsorbate": {"highest_filled": -5.29}, "with_the_adsorbate_on_the_mesh": {"highest_filled": -6.17, "shares_of_those_on_the_adsorbate": [0.65]}}, "HSE06": {"clean_slab_over_the_whole_zone": {"highest_filled": -7.37}, "free_adsorbate": {"highest_filled": -5.79}, "with_the_adsorbate_on_the_mesh": {"highest_filled": -6.67, "shares_of_those_on_the_adsorbate": [0.85]}}}, "runs_below": "They are those on the slab with its adsorbate, and any that ran out of memory. The references' had like inputs, and are left out with their warnings. The first steps were stopped after six on purpose, which the DFT code can call a failure.", "run_times": ["relaxations with a learned potential, and not DFT (150 atoms): 35 s on one shared H100.", "search for poses with the learned potential PET-MAD-S 1.6.0 and D3 (150 atoms): 1,608 s on 16 vCPUs (AMD EPYC).", "r²SCAN+rVV10 first steps from several poses in the DFT code, 3 runs (150 atoms): 214 to 338 s each on 8 vCPUs (AMD EPYC).", "r²SCAN+rVV10 relaxation, 4 runs (150 atoms): 39 to 324 s each on 8 vCPUs (AMD EPYC).", "r²SCAN+rVV10 single point, 3 runs (150 atoms): 140 to 249 s each on 8 vCPUs (AMD EPYC).", "rev-vdW-DF2 and RPBE single points (150 atoms): 55 s on 8 vCPUs (AMD EPYC).", "HSE06 single point (150 atoms): 16 s on one H200.", "ωB97M-V single point (150 atoms): 30 s on one H200."]}